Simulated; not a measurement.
{"formula": "MnRh12Pt3", "space_group": "P4/mmm", "property": "orbital make-up of the electronic states", "method": {"name": "r²SCAN, with Löwdin's projections of the states", "program": "our DFT code", "known_error": "In our tests on 61 crystals, our DFT code and VASP agreed within 0.05 eV on a centre and 1 point on a share nine times in ten, but another choice of orbitals often changes a share by 10 to 60% of itself, and typically moves a centre by 0.1 eV, or by 0.3 for an early metal's d and 0.7 for a metal's p."}, "notes": ["Our DFT code projects the states on free atoms' orbitals, made orthogonal by Löwdin's method, and our own script averages over energy, so counts and shares are approximate.", "A shell's centre is the mean energy of the middle 80% of its filled states, over all its element's atoms, and its marks are the means around their 10% and 90% points. Its count includes its share of the bonds, so a formally empty shell has one too.", "Energies are from the Fermi level, and states are counted down to −12 eV. A shell may have gaps between its marks, so its centre is a mean and needn't be a level. Weight in a distant band can pull a mark far out, and the centre too.", "Densities of states are of both spins, and are converged to about 5%, except beside narrow peaks and in dips. Those at the Fermi level are averaged over about 0.1 eV, so beside a steep edge they take in its tail.", "The rest of the states lies in shells that aren't named, such as most elements' outer s, or in no orbital, as between the atoms. Most metals' empty p shells aren't projected on, so their neighbours' counts and shares take in part of that weight.", "These states are calculated without spin–orbit coupling, which would split Pt 5d.", "The remaining notes are on the crystal's structure and ground state.", "r²SCAN can give a metal moments that are too large, or that the real one lacks, and can choose the wrong order."], "structure": {"cell": {"a": 3.827, "c": 15.312}, "sites": [["Mn", "1a", 0, 0, 0], ["Rh", "1c", 0.5, 0.5, 0], ["Rh", "1d", 0.5, 0.5, 0.5], ["Rh", "2h", 0.5, 0.5, 0.2487], ["Rh", "4i", 0, 0.5, 0.1229], ["Rh", "4i", 0, 0.5, 0.3745], ["Pt", "1b", 0, 0, 0.5], ["Pt", "2g", 0, 0, 0.2496]], "relaxed_in": "r²SCAN", "starting_structure": "a calculated one from the Alexandria database"}, "values": {"filled_shells": {"Mn 3d": {"electrons_per_atom": 5.5, "centre_eV": -2.92, "lower_mark_eV": -4.9, "upper_mark_eV": -0.9}, "Rh 4d": {"electrons_per_atom": 8.2, "centre_eV": -2.94, "lower_mark_eV": -5.6, "upper_mark_eV": -0.6}, "Pt 5d": {"electrons_per_atom": 8.8, "centre_eV": -4.08, "lower_mark_eV": -6.0, "upper_mark_eV": -1.2}}, "states_at_the_fermi_level_per_eV_per_atom": 1.32, "mean_states_per_eV_per_atom_in_ranges_from_the_fermi_level": {"−1.5 to 0 eV": 1.28, "−0.3 to 0 eV": 1.3, "0 to 0.3 eV": 1.41, "0 to 1.5 eV": 0.9}, "shares_at_the_fermi_level_percent": {"Rh 4d": 78, "Pt 5d": 14, "Mn 3d": 3, "the rest": 4}, "states_at_the_fermi_level_per_eV_per_atom_of_its_element": {"Mn 3d": 0.69, "Rh 4d": 1.38, "Pt 5d": 0.98}}, "ground_state": {"method": "r²SCAN", "program": "our DFT code", "energy_above_hull_meV_per_atom": 61, "magnetic_order": "ferromagnetic"}, "notes_on_the_results": {"notes": ["Within 1.5 eV of the Fermi level the density of states, per eV and atom and averaged over about 0.1 eV, is highest (1.59) at +0.35 eV. Within 1.5 eV of the Fermi level it is lowest (0.30) at the upper end of that range."]}, "run_times": {"this_property": ["Our DFT code, r²SCAN single point with density of states (16 atoms, 243 k-points, 1,445-point k-mesh for the density of states, spin-polarised): 2.4 min on 16 vCPUs (Intel Xeon)."]}}